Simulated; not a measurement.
{"formula": "FeCoAs4", "space_group": "P2/m", "property": "orbital make-up of the electronic states", "method": {"name": "r²SCAN, with Löwdin's projections of the states", "program": "our DFT code", "known_error": "In our tests on 61 crystals, our DFT code and VASP agreed within 0.05 eV on a centre and 1 point on a share nine times in ten, but another choice of orbitals often changes a share by 10 to 60% of itself, and typically moves a centre by 0.1 eV, or by 0.3 for an early metal's d and 0.7 for a metal's p."}, "notes": ["Our DFT code projects the states on free atoms' orbitals, made orthogonal by Löwdin's method, and our own script averages over energy, so counts and shares are approximate.", "A shell's centre is the mean energy of the middle 80% of its filled states, over all its element's atoms, and its marks are the means around their 10% and 90% points. Its count includes its share of the bonds, so a formally empty shell has one too.", "Energies are from the Fermi level, and states are counted down to −12 eV, or −17 for As 4s and As 4p. A shell may have gaps between its marks, so its centre is a mean and needn't be a level. Weight in a distant band can pull a mark far out, and the centre too.", "Densities of states are of both spins, and are converged to about 5%, except beside narrow peaks and in dips. Those at the Fermi level are averaged over about 0.1 eV, so beside a steep edge they take in its tail.", "The rest of the states lies in shells that aren't named, such as most elements' outer s, or in no orbital, as between the atoms. Most metals' empty p shells aren't projected on, so their neighbours' counts and shares take in part of that weight.", "The remaining notes are on the crystal's structure and ground state.", "r²SCAN puts the magnetic metals Cr, Fe and Co too low in energy beside many of their compounds, so one that has been made can seem unstable, most of all where that element is among its competing phases.", "r²SCAN can give a metal moments that are too large, or that the real one lacks, and can choose the wrong order."], "caution": "The crystal's structure or ground state is in some doubt; see the notes after the results.", "structure": {"cell": {"a": 5.185, "b": 2.983, "c": 5.94, "beta": 90.1}, "sites": [["Fe", "1a", 0, 0, 0], ["Co", "1h", 0.5, 0.5, 0.5], ["As", "2m", 0.1797, 0, 0.3618], ["As", "2n", 0.3167, 0.5, 0.867]], "relaxed_in": "r²SCAN", "starting_structure": "a calculated one from the Materials Project"}, "values": {"filled_shells": {"Fe 3d": {"electrons_per_atom": 7.0, "centre_eV": -1.75, "lower_mark_eV": -4.1, "upper_mark_eV": -0.5}, "Co 3d": {"electrons_per_atom": 7.9, "centre_eV": -2.3, "lower_mark_eV": -4.2, "upper_mark_eV": -1.2}, "As 4s": {"electrons_per_atom": 1.7, "centre_eV": -11.2, "lower_mark_eV": -13.7, "upper_mark_eV": -6.3}, "As 4p": {"electrons_per_atom": 3.4, "centre_eV": -3.78, "lower_mark_eV": -8.1, "upper_mark_eV": -1.3}}, "states_at_the_fermi_level_per_eV_per_atom": 0.12, "mean_states_per_eV_per_atom_in_ranges_from_the_fermi_level": {"−1.5 to 0 eV": 0.76, "−0.3 to 0 eV": 0.16, "0 to 0.3 eV": 0.1, "0 to 1.5 eV": 0.35}, "shares_at_the_fermi_level_percent": {"As 4p": 38, "Fe 3d": 36, "Co 3d": 19, "As 4s": 4, "the rest": 2}, "states_at_the_fermi_level_per_eV_per_atom_of_its_element": {"Fe 3d": 0.26, "Co 3d": 0.14, "As 4s": 0.007, "As 4p": 0.067}}, "ground_state": {"method": "r²SCAN", "program": "our DFT code", "energy_above_hull_meV_per_atom": 18, "magnetic_order": "ferrimagnetic", "kind_of_order_is_decided_in_this_method": false}, "notes_on_the_results": {"notes": ["Within 1.5 eV of the Fermi level the density of states, per eV and atom and averaged over about 0.1 eV, is highest (1.37) at the lower end of that range. Within 1.5 eV of the Fermi level it is lowest (0.10) at +0.20 eV.", "The remaining notes are on the crystal's structure and ground state.", "The magnetic order is undecided, since the lowest states are too close to rank with confidence."]}, "run_times": {"this_property": ["Our DFT code, r²SCAN single point with density of states (6 atoms, 504 k-points, 3,146-point k-mesh for the density of states, spin-polarised): 70 s on 16 vCPUs (AMD EPYC)."]}}